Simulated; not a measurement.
{"formula": "Ca5Sn2As6", "space_group": "Pbam", "property": "infrared spectrum", "method": {"name": "r²SCAN+rVV10, from the harmonic vibrations at Γ and the Born charges, with the response to a field in r²SCAN", "program": "dft", "known_error": "In our tests of r²SCAN on 200 measured infrared and Raman lines of 41 crystals, half of the frequencies were within 1.6% and nine in ten within 7%, soft ones worst, but no intensity was compared with a measurement."}, "notes": ["By symmetry, the optical modes are 12Ag + 12B1g + 6B2g + 6B3g, seen in Raman spectra alone; 6B1u + 13B2u + 13B3u, seen in infrared spectra alone; and 7Au, seen in neither.", "Only a few kinds of bond are examined in naming a mode's motion, so it may also stretch others.", "The lines are at their harmonic, transverse frequencies. Stability away from Γ wasn't calculated. Intensities are areas, averaged over directions and for a mole of the formula as it's written. A relative one has the largest as 100, and is null where symmetry forbids the line. Brackets give the direction of the field that is absorbed. Only the main shares of the kinetic energy are given.", "The values leave out spin–orbit coupling."], "caution": "Some of these results are doubtful; see the notes after them.", "values": {"infrared_active_lines": 32, "strongest_line_cm-1": 186, "its_intensity_km_per_mol": 847, "total_intensity_km_per_mol": 4396, "highest_polar_longitudinal_frequency_cm-1": 258, "lines": [{"frequency_cm-1": 50, "symmetry": "B2g", "relative_intensity": null, "raman_active": true, "kinetic_energy": "As 51%, Sn 36%"}, {"frequency_cm-1": 50, "symmetry": "B3g", "relative_intensity": null, "raman_active": true, "kinetic_energy": "Sn 45%, As 44%"}, {"frequency_cm-1": 50, "symmetry": "Au", "relative_intensity": null, "raman_active": false, "kinetic_energy": "Sn 46%, As 41%"}, {"frequency_cm-1": 51, "symmetry": "Ag", "relative_intensity": null, "raman_active": true, "kinetic_energy": "As 61%, Sn 33%"}, {"frequency_cm-1": 55, "symmetry": "B2u (∥ b)", "relative_intensity": 0, "raman_active": false, "kinetic_energy": "As 56%, Sn 31%"}, {"frequency_cm-1": 61, "symmetry": "B1g", "relative_intensity": null, "raman_active": true, "kinetic_energy": "As 58%, Sn 36%"}, {"frequency_cm-1": 64, "symmetry": "Ag", "relative_intensity": null, "raman_active": true, "kinetic_energy": "As 47%, Sn 41%"}, {"frequency_cm-1": 67, "symmetry": "B3u (∥ a)", "relative_intensity": 2, "raman_active": false, "kinetic_energy": "As 71%, Ca 17%"}, {"frequency_cm-1": 72, "symmetry": "B2g", "relative_intensity": null, "raman_active": true, "kinetic_energy": "As 47%, Ca 35%, Sn 18%"}, {"frequency_cm-1": 72, "symmetry": "Au", "relative_intensity": null, "raman_active": false, "kinetic_energy": "As 64%, Ca 32%"}, {"frequency_cm-1": 78, "symmetry": "B3u (∥ a)", "relative_intensity": 0, "raman_active": false, "kinetic_energy": "As 52%, Sn 40%"}, {"frequency_cm-1": 79, "symmetry": "B1u (∥ c)", "relative_intensity": 0, "raman_active": false, "kinetic_energy": "As 47%, Sn 28%, Ca 24%"}, {"frequency_cm-1": 80, "symmetry": "B1g", "relative_intensity": null, "raman_active": true, "kinetic_energy": "Sn 53%, As 44%"}, {"frequency_cm-1": 83, "symmetry": "Ag", "relative_intensity": null, "raman_active": true, "kinetic_energy": "As 67%, Ca 26%"}, {"frequency_cm-1": 86, "symmetry": "B3g", "relative_intensity": null, "raman_active": true, "kinetic_energy": "Ca 55%, As 44%"}, {"frequency_cm-1": 87, "symmetry": "Au", "relative_intensity": null, "raman_active": false, "kinetic_energy": "Ca 46%, As 46%"}, {"frequency_cm-1": 87, "symmetry": "B2u (∥ b)", "relative_intensity": 0, "raman_active": false, "kinetic_energy": "As 62%, Sn 22%, Ca 16%"}, {"frequency_cm-1": 94, "symmetry": "B3g", "relative_intensity": null, "raman_active": true, "kinetic_energy": "As 50%, Ca 38%"}, {"frequency_cm-1": 97, "symmetry": "B2u (∥ b)", "relative_intensity": 1, "raman_active": false, "kinetic_energy": "As 70%, Sn 16%"}, {"frequency_cm-1": 99, "symmetry": "B3u (∥ a)", "relative_intensity": 0, "raman_active": false, "kinetic_energy": "As 73%, Sn 15%"}, {"frequency_cm-1": 101, "symmetry": "B1u (∥ c)", "relative_intensity": 1, "raman_active": false, "kinetic_energy": "As 70%, Ca 27%"}, {"frequency_cm-1": 102, "symmetry": "B1g", "relative_intensity": null, "raman_active": true, "kinetic_energy": "As 68%, Sn 25%"}, {"frequency_cm-1": 104, "symmetry": "B2g", "relative_intensity": null, "raman_active": true, "kinetic_energy": "Ca 75%, As 21%"}, {"frequency_cm-1": 116, "symmetry": "B1g", "relative_intensity": null, "raman_active": true, "kinetic_energy": "As 65%, Ca 35%"}, {"frequency_cm-1": 117, "symmetry": "Ag", "relative_intensity": null, "raman_active": true, "kinetic_energy": "As 74%, Sn 19%"}, {"frequency_cm-1": 117, "symmetry": "B1u (∥ c)", "relative_intensity": 25, "raman_active": false, "kinetic_energy": "Ca 86%"}, {"frequency_cm-1": 118, "symmetry": "B3u (∥ a)", "relative_intensity": 17, "raman_active": false, "kinetic_energy": "Ca 80%, As 18%"}, {"frequency_cm-1": 119, "symmetry": "B1g", "relative_intensity": null, "raman_active": true, "kinetic_energy": "As 61%, Ca 38%"}, {"frequency_cm-1": 121, "symmetry": "B2u (∥ b)", "relative_intensity": 7, "raman_active": false, "kinetic_energy": "Ca 64%, As 26%"}, {"frequency_cm-1": 123, "symmetry": "B2g", "relative_intensity": null, "raman_active": true, "kinetic_energy": "As 93%"}, {"frequency_cm-1": 125, "symmetry": "B3g", "relative_intensity": null, "raman_active": true, "kinetic_energy": "As 74%, Ca 26%"}, {"frequency_cm-1": 126, "symmetry": "B3u (∥ a)", "relative_intensity": 0, "raman_active": false, "kinetic_energy": "As 56%, Ca 30%"}, {"frequency_cm-1": 126, "symmetry": "Ag", "relative_intensity": null, "raman_active": true, "kinetic_energy": "As 66%, Ca 24%"}, {"frequency_cm-1": 127, "symmetry": "Au", "relative_intensity": null, "raman_active": false, "kinetic_energy": "Ca 72%, As 25%"}, {"frequency_cm-1": 135, "symmetry": "Ag", "relative_intensity": null, "raman_active": true, "kinetic_energy": "Ca 72%, As 24%"}, {"frequency_cm-1": 136, "symmetry": "B2u (∥ b)", "relative_intensity": 5, "raman_active": false, "kinetic_energy": "As 63%, Ca 31%"}, {"frequency_cm-1": 141, "symmetry": "B3u (∥ a)", "relative_intensity": 4, "raman_active": false, "kinetic_energy": "Ca 60%, As 32%"}, {"frequency_cm-1": 153, "symmetry": "B1u (∥ c)", "relative_intensity": 6, "raman_active": false, "kinetic_energy": "Ca 73%, As 27%"}, {"frequency_cm-1": 155, "symmetry": "B2u (∥ b)", "relative_intensity": 11, "raman_active": false, "kinetic_energy": "Ca 76%, As 19%"}, {"frequency_cm-1": 156, "symmetry": "B1g", "relative_intensity": null, "raman_active": true, "kinetic_energy": "As 61%, Ca 37%"}, {"frequency_cm-1": 156, "symmetry": "Au", "relative_intensity": null, "raman_active": false, "kinetic_energy": "Ca 65%, As 35%"}, {"frequency_cm-1": 160, "symmetry": "B3u (∥ a)", "relative_intensity": 82, "raman_active": false, "kinetic_energy": "Ca 73%, As 25%"}, {"frequency_cm-1": 162, "symmetry": "B2u (∥ b)", "relative_intensity": 76, "raman_active": false, "kinetic_energy": "Ca 75%, As 21%"}, {"frequency_cm-1": 169, "symmetry": "B3u (∥ a)", "relative_intensity": 12, "raman_active": false, "kinetic_energy": "Ca 82%"}, {"frequency_cm-1": 172, "symmetry": "Ag", "relative_intensity": null, "raman_active": true, "kinetic_energy": "Ca 75%, As 18%"}, {"frequency_cm-1": 173, "symmetry": "B1g", "relative_intensity": null, "raman_active": true, "kinetic_energy": "Ca 73%, As 21%"}, {"frequency_cm-1": 176, "symmetry": "B2u (∥ b)", "relative_intensity": 22, "raman_active": false, "kinetic_energy": "Ca 73%, As 22%"}, {"frequency_cm-1": 176, "symmetry": "Ag", "relative_intensity": null, "raman_active": true, "kinetic_energy": "As 57%, Ca 40%"}, {"frequency_cm-1": 181, "symmetry": "B2u (∥ b)", "relative_intensity": 0, "raman_active": false, "kinetic_energy": "As 51%, Ca 46%"}, {"frequency_cm-1": 182, "symmetry": "B2g", "relative_intensity": null, "raman_active": true, "kinetic_energy": "Ca 70%, As 30%"}, {"frequency_cm-1": 182, "symmetry": "B3g", "relative_intensity": null, "raman_active": true, "kinetic_energy": "Ca 70%, As 30%"}, {"frequency_cm-1": 183, "symmetry": "B1g", "relative_intensity": null, "raman_active": true, "kinetic_energy": "As 51%, Ca 49%"}, {"frequency_cm-1": 184, "symmetry": "Au", "relative_intensity": null, "raman_active": false, "kinetic_energy": "Ca 69%, As 31%"}, {"frequency_cm-1": 184, "symmetry": "B3u (∥ a)", "relative_intensity": 31, "raman_active": false, "kinetic_energy": "As 58%, Ca 42%"}, {"frequency_cm-1": 186, "symmetry": "B1u (∥ c)", "relative_intensity": 100, "raman_active": false, "kinetic_energy": "Ca 68%, As 32%"}, {"frequency_cm-1": 200, "symmetry": "B3g", "relative_intensity": null, "raman_active": true, "kinetic_energy": "As 59%, Sn 41%", "motion": "stretches Sn–As"}, {"frequency_cm-1": 201, "symmetry": "Au", "relative_intensity": null, "raman_active": false, "kinetic_energy": "As 58%, Sn 41%", "motion": "stretches Sn–As"}, {"frequency_cm-1": 202, "symmetry": "B1u (∥ c)", "relative_intensity": 24, "raman_active": false, "kinetic_energy": "As 58%, Sn 42%", "motion": "stretches Sn–As"}, {"frequency_cm-1": 202, "symmetry": "B2g", "relative_intensity": null, "raman_active": true, "kinetic_energy": "As 58%, Sn 41%", "motion": "stretches Sn–As"}, {"frequency_cm-1": 206, "symmetry": "Ag", "relative_intensity": null, "raman_active": true, "kinetic_energy": "As 52%, Ca 36%", "motion": "stretches Sn–As"}, {"frequency_cm-1": 206, "symmetry": "B2u (∥ b)", "relative_intensity": 4, "raman_active": false, "kinetic_energy": "As 61%, Ca 29%"}, {"frequency_cm-1": 208, "symmetry": "B1g", "relative_intensity": null, "raman_active": true, "kinetic_energy": "Ca 48%, As 47%"}, {"frequency_cm-1": 211, "symmetry": "Ag", "relative_intensity": null, "raman_active": true, "kinetic_energy": "As 59%, Ca 31%"}, {"frequency_cm-1": 211, "symmetry": "B2u (∥ b)", "relative_intensity": 37, "raman_active": false, "kinetic_energy": "Ca 60%, As 32%"}, {"frequency_cm-1": 217, "symmetry": "B1g", "relative_intensity": null, "raman_active": true, "kinetic_energy": "Ca 59%, As 30%"}, {"frequency_cm-1": 219, "symmetry": "B3u (∥ a)", "relative_intensity": 0, "raman_active": false, "kinetic_energy": "Ca 50%, As 41%"}, {"frequency_cm-1": 225, "symmetry": "B3u (∥ a)", "relative_intensity": 41, "raman_active": false, "kinetic_energy": "As 43%, Ca 29%, Sn 28%", "motion": "stretches Sn–As"}, {"frequency_cm-1": 230, "symmetry": "Ag", "relative_intensity": null, "raman_active": true, "kinetic_energy": "As 44%, Sn 31%, Ca 25%", "motion": "stretches Sn–As"}, {"frequency_cm-1": 237, "symmetry": "B1g", "relative_intensity": null, "raman_active": true, "kinetic_energy": "As 39%, Ca 34%, Sn 27%", "motion": "stretches Sn–As"}, {"frequency_cm-1": 238, "symmetry": "B3u (∥ a)", "relative_intensity": 0, "raman_active": false, "kinetic_energy": "Ca 46%, As 40%", "motion": "stretches Sn–As"}, {"frequency_cm-1": 241, "symmetry": "B1g", "relative_intensity": null, "raman_active": true, "kinetic_energy": "As 53%, Sn 36%", "motion": "stretches Sn–As"}, {"frequency_cm-1": 245, "symmetry": "B2u (∥ b)", "relative_intensity": 0, "raman_active": false, "kinetic_energy": "Ca 49%, As 26%, Sn 25%", "motion": "stretches Sn–As"}, {"frequency_cm-1": 246, "symmetry": "Ag", "relative_intensity": null, "raman_active": true, "kinetic_energy": "Ca 44%, As 32%, Sn 24%", "motion": "stretches Sn–As"}, {"frequency_cm-1": 250, "symmetry": "B2u (∥ b)", "relative_intensity": 2, "raman_active": false, "kinetic_energy": "As 40%, Ca 32%, Sn 28%", "motion": "stretches Sn–As"}, {"frequency_cm-1": 254, "symmetry": "B3u (∥ a)", "relative_intensity": 5, "raman_active": false, "kinetic_energy": "Ca 48%, As 30%, Sn 23%", "motion": "stretches Sn–As"}]}, "structure": {"cell": {"a": 11.806, "b": 13.577, "c": 4.124}, "sites": [["Ca", "2a", 0, 0, 0], ["Ca", "4g", 0.1234, 0.2396, 0], ["Ca", "4g", 0.128, 0.5656, 0], ["Sn", "4h", 0.2141, 0.8927, 0.5], ["As", "4g", 0.1259, 0.7982, 0], ["As", "4h", 0.0674, 0.3877, 0.5], ["As", "4h", 0.1693, 0.0808, 0.5]], "relaxed_in": "r²SCAN+rVV10", "starting_structure": "a calculated one from the Materials Project"}, "ground_state": {"method": "r²SCAN+rVV10", "program": "dft", "energy_above_hull_meV_per_atom": 0, "magnetic_order": "none"}, "notes_on_the_results": {"notes": ["The second strongest line, at 160 cm⁻¹, is 82% as strong as the strongest, so a small error could make them change places.", "The Born charges, as means over directions and each element's atoms, are 2.43 for Ca, 2.14 for Sn and −2.74 for As. A line's dipole needn't follow from the mean Born charges, since their principal values run from 0.91 to 3.16 for Ca, from 1.23 to 2.83 for Sn and from −3.86 to −1.81 for As.", "The remaining notes are on the crystal's structure and ground state.", "At its size, the gap in r²SCAN+rVV10 is typically 20 to 40% too narrow, by our tests, and can be under half the real one."]}, "run_times": {"this_property": ["r²SCAN+rVV10 finite-difference Γ-point phonons with their ground state (26 atoms, 72 k-points): 22 min on 16 vCPUs (Intel Xeon).", "r²SCAN DFPT permittivity and Born charges with their ground state (26 atoms, 72 k-points, further k-points of its own for the field's response): 5.9 min on 16 vCPUs (AMD EPYC).", "Together these used 7.3 vCPU-hours."]}}